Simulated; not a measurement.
{"formula": "ScInSn2Cl8", "space_group": "P-1", "property": "Bader charges", "method": {"name": "r²SCAN+rVV10, with Bader's analysis of the density", "program": "our DFT code", "known_error": "In our tests on over 100 crystals, our DFT code's and VASP's mean charges of an element differed by 0.01 e in the median, and by about 0.3 e at most, in perchlorates, where our DFT code's match a calculation with all the electrons."}, "notes": ["Sites are numbered by element in the order of the structure's list, and are given only where an element's atoms differ by 0.05 e or more.", "A Bader charge is not an oxidation state: in a salt it's usually smaller, and in an alloy it also counts how the atoms share the space.", "Our own script averages the atoms' charges, and gives any maximum of the density on a bond between two like atoms of a non-metal or metalloid to those atoms.", "The values leave out spin–orbit coupling.", "The remaining notes are on the crystal's structure and ground state.", "The gap of a halide in r²SCAN+rVV10 is typically 25 to 35% too narrow, by our tests."], "caution": "The crystal's structure or ground state is in some doubt; see the notes after the results.", "structure": {"cell": {"a": 5.988, "b": 6.919, "c": 8.119, "alpha": 92.72, "beta": 105.31, "gamma": 93.51}, "sites": [["Sc", "1a", 0, 0, 0], ["In", "1b", 0, 0, 0.5], ["Sn", "2i", 0.5308, 0.5761, 0.7652], ["Cl", "2i", 0.2091, 0.218, 0.8526], ["Cl", "2i", 0.1543, 0.7156, 0.8824], ["Cl", "2i", 0.3469, 0.0521, 0.2633], ["Cl", "2i", 0.2477, 0.5977, 0.47]], "relaxed_in": "r²SCAN+rVV10", "starting_structure": "a calculated one from the Alexandria database"}, "values": {"mean_charges_e": {"Sc": 2.01, "In": 0.84, "Sn": 1.35, "Cl": -0.69}, "charges_of_unlike_sites_e": {"Cl1": -0.72, "Cl2": -0.71, "Cl3": -0.69, "Cl4": -0.66}, "mean_basin_volumes_Å3": {"Sc": 9.6, "In": 29.8, "Sn": 23.8, "Cl": 29.5}}, "ground_state": {"method": "r²SCAN+rVV10", "program": "our DFT code", "energy_above_hull_meV_per_atom": 46, "magnetic_order": "none"}, "notes_on_the_results": {"notes": ["The remaining notes are on the crystal's structure and ground state.", "The crystal's relaxation moved far from the starting structure."]}, "run_times": {"this_property": ["Our DFT code, r²SCAN+rVV10 single point with Bader charges (12 atoms, 144 k-points): 21 s on 16 vCPUs (Intel Xeon)."]}}